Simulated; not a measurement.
{"formula": "Cs2Li14Pb3O14", "space_group": "Immm", "property": "orbital make-up of the electronic states", "method": {"name": "r²SCAN, with Löwdin's projections of the states", "program": "our DFT code", "known_error": "In our tests on 61 crystals, our DFT code and VASP agreed within 0.05 eV on a centre and 1 point on a share nine times in ten, but another choice of orbitals often changes a share by 10 to 60% of itself, and typically moves a centre by 0.1 eV, or by 0.3 for an early metal's d and 0.7 for a metal's p."}, "notes": ["Our DFT code projects the states on free atoms' orbitals, made orthogonal by Löwdin's method, and our own script averages over energy, so counts and shares are approximate.", "A shell's centre is the mean energy of the middle 80% of its filled states, over all its element's atoms, and its marks are the means around their 10% and 90% points. Its count includes its share of the bonds, so a formally empty shell has one too.", "What a shell has below the lowest energy that is counted, as in the 2s bands of N, O and F, is left out, so its count can be short.", "Energies are from the valence-band top, and states are counted down to −12 eV, or −17 for Cs 5p and Pb 6s. A shell may have gaps between its marks, so its centre is a mean and needn't be a level. Weight in a distant band can pull a mark far out, and the centre too.", "The shares of the highest filled and the lowest empty state are means over any states that are degenerate with them. Those within 0.3 eV can differ, since a flatter band nearby can outweigh that state.", "The rest of the states lies in shells that aren't named, such as most elements' outer s, or in no orbital, as between the atoms. Most metals' empty p shells aren't projected on, so their neighbours' counts and shares take in part of that weight.", "The empty d shell of Cs isn't projected on, so the other atoms' shares take in part of that weight.", "These states are calculated without spin–orbit coupling, which would split Cs 5p and Pb 6p.", "The remaining notes are on the crystal's structure and ground state.", "The gap in r²SCAN is typically 20 to 30% too narrow, by our tests."], "values": {"filled_shells": {"Cs 5p": {"electrons_per_atom": 5.9, "centre_eV": -7.1, "lower_mark_eV": -7.8, "upper_mark_eV": -6.0}, "Pb 6s": {"electrons_per_atom": 1.0, "centre_eV": -6.37, "lower_mark_eV": -8.4, "upper_mark_eV": -6.0}, "Pb 6p": {"electrons_per_atom": 1.0, "centre_eV": -2.77, "lower_mark_eV": -3.7, "upper_mark_eV": -1.9}, "O 2p": {"electrons_per_atom": 5.2, "centre_eV": -1.22, "lower_mark_eV": -3.2, "upper_mark_eV": -0.3}}, "shares_within_0.3_eV_of_the_valence_band_top_percent": {"O 2p": 96, "the rest": 3}, "shares_within_0.3_eV_of_the_conduction_band_bottom_percent": {"O 2p": 43, "Pb 6s": 25, "the rest": 33}, "shares_of_the_highest_filled_state_percent": {"O 2p": 96, "the rest": 4}, "shares_of_the_lowest_empty_state_percent": {"O 2p": 38, "Pb 6s": 23, "the rest": 39}}, "structure": {"cell": {"a": 7.323, "b": 7.994, "c": 12.95}, "sites": [["Cs", "4e", 0.2665, 0, 0], ["Li", "4g", 0, 0.3432, 0], ["Li", "8l", 0, 0.3543, 0.2683], ["Li", "16o", 0.2273, 0.3451, 0.1352], ["Pb", "2c", 0.5, 0.5, 0], ["Pb", "4i", 0, 0, 0.2298], ["O", "4f", 0.2056, 0.5, 0], ["O", "8l", 0, 0.1847, 0.3722], ["O", "8l", 0, 0.2208, 0.1318], ["O", "8m", 0.2908, 0, 0.2506]], "relaxed_in": "r²SCAN", "starting_structure": "a calculated one from the Materials Cloud three-dimensional crystals database, as copied in the data set Massive Atomic Diversity"}, "ground_state": {"method": "r²SCAN", "program": "our DFT code", "energy_above_hull_meV_per_atom": 0, "magnetic_order": "none"}, "notes_on_the_results": {"notes": ["The highest energy at which Cs 5p holds most of the states is −6.42 eV, with no empty range between that and the next filled states."]}, "run_times": {"this_property": ["Our DFT code, r²SCAN single point with density of states (33 atoms, 4×4×4 k-mesh, 9×9×9 k-mesh for the density of states): 44 s on 16 vCPUs (AMD EPYC)."]}}